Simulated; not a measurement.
{"material": "amorphous SiO₂/largely crystalline HfO₂ with an oxide layer of 75% Ge and 25% Ti", "family": "dipole layers between amorphous silica and largely crystalline hafnia", "design": {"dopant": "Ge", "codopant": "Ti", "share": 25}, "added_cations_1e14_per_cm2": {"Ge": 5.44, "Ti": 1.81}, "method": "Learned potentials made this structure. NEP89 quenched the two films, and PET-MAD relaxed them, and then, with every mass set to 25 u, melted the middle of the stack at 5000 K, held it at 3200 K for 4.5 ps, cooled it to 1400 K in 9 ps and then to 100 K, and relaxed it. r²SCAN at 500 eV (PAW, Γ point, dipole correction) then relaxed it for up to 12 steps, towards 0.12 eV/Å. Atoms tagged 0 stayed where the potentials put them, and those tagged 2 moved as one body. The undoped stacks' and crystalline oxides' values were calculated beforehand in the DFT code, with the same PAW files. A threshold shift is the vacuum step of a blank, which is the same stack with a layer of HfO₂, less this stack's.", "check_against_measurements": "This method missed its check: for six elements, differences between mean shifts were 0.32 V off, where 0.25 was allowed and predicting no change gives 0.44. That supports a large change's direction, and not its size. The other quantities are unchecked. No measured shift was compared for Ge. Measured with Ti alone, in other stacks: about +0.25 V for 1 nm of its oxide (Maeng et al., Applied Physics Letters 96, 082905, 2010).", "limits": "There is no silicon channel, gate metal or fixed charge, and the layer was put at the interface by hand. The potentials have no explicit long-range electrostatics. PET-MAD's energies favour large dipoles more than r²SCAN's do, so it probably exaggerates differences between layers. The slab's free faces can set its gap. The melt's height is fixed by an assumed volume for each oxide, which the added thickness mostly repeats.", "note": "This is one small glass. Its step scatters from glass to glass by 0.6 to 1.2 V, depending on the layer, so only the mean of many is a prediction. A state's shares are as the DFT code divides it among the atoms, and another division would give other shares.", "zero_of_the_shifts": "The blank only adds HfO₂ to HfO₂, which should shift nothing, yet its vacuum step lies 0.26 ± 0.05 V from that of the stack with no layer, for an unknown cause. So the zero of these shifts is unsure by about that much, and those from the blank were mostly more negative than the measured ones. This layer's mean shift is negative from the blank and positive from the stack with no layer, so the calculation doesn't show which way it moves a threshold.", "threshold_shift_of_all_cells_V": {"mean": -0.03, "standard_error": 0.064, "cells": 124, "mean_from_the_stack_with_no_layer": 0.237}, "r2SCAN": {"vacuum_step_hafnia_less_silica_eV": -1.228, "slab_gap_eV": 3.563, "highest_filled_state_shares": {"Si": 0.0, "O": 0.95, "Hf": 0.05, "Ge": 0.0, "Ti": 0.0}, "lowest_empty_state_shares": {"Si": 0.02, "O": 0.28, "Hf": 0.01, "Ge": 0.09, "Ti": 0.59}, "threshold_shift_V": -0.914, "largest_force_left_eV_per_angstrom": 0.103, "dopants": {"Ge": {"effective_coordination_number": 4.09, "oxygen_bond_angstrom": 1.761, "share_of_its_oxygens_on_Si": 0.32, "share_of_its_oxygens_on_Hf": 0.55}, "Ti": {"effective_coordination_number": 3.98, "oxygen_bond_angstrom": 1.809, "share_of_its_oxygens_on_Si": 0.5, "share_of_its_oxygens_on_Hf": 0.25}}, "Si_O_Si_bridges": 40, "oxygens_on_one_Si": 17, "O_O_bonds": 0}, "structure_from_the_learned_potentials": {"cell_angstrom": [10.5, 10.5, 29.0], "elements": "Si Si O O O Si O Si Si O O Si O O Si O O O O O O Si O O Si Si Si Si O O O Si O O O O Si O Si O O O O O Si O O O Si O O Si O Si O O Si O O O Si O Si O O O O O Si O Si O Hf O Hf O O O O O O O O O Hf Hf Hf Hf O O O O O O O Hf Hf Hf O O O O O Hf Hf O O O O Hf O Hf O O O Hf O Hf Hf O Hf O O Hf O O O O Hf Hf Hf O Hf O O O O O Hf O Hf O O O O Ge O Ti O O O Ge O O Ge O O O O Ge O O Ti Ge Ge O O O", "tags": "110100111011100001001011010000100110001000000011011111000101111100111011111111111121212121222112112221222221222212122122121212212121112121111222111111111111111111111111", "positions_angstrom": [[7.137, 4.49, 12.71], [5.721, 7.543, 9.433], [6.332, 1.3, 5.083], [5.657, 3.428, 10.232], [5.314, 8.679, 8.291], [4.929, 1.329, 5.937], [8.728, 1.747, 12.687], [7.282, 3.358, 10.104], [3.987, 6.722, 20.222], [9.841, 3.925, 6.81], [7.566, 1.771, 10.264], [9.885, 1.296, 13.733], [1.003, 3.501, 11.368], [1.359, 10.039, 5.33], [8.41, 9.022, 7.277], [3.289, 8.158, 5.51], [5.456, 6.79, 6.306], [7.926, 4.159, 11.341], [3.045, 9.826, 7.523], [9.927, 9.384, 6.848], [4.492, 6.57, 9.88], [8.284, 3.799, 7.272], [2.253, 1.534, 10.172], [8.488, 8.328, 13.361], [10.483, 0.13, 5.975], [2.174, 8.462, 14.718], [7.74, 1.018, 5.857], [6.879, 6.454, 7.001], [4.402, 2.863, 6.017], [0.426, 1.409, 6.845], [6.192, 8.004, 14.626], [3.821, 6.833, 6.289], [3.861, 0.31, 5.247], [8.205, 4.36, 13.886], [8.125, 7.124, 16.101], [8.003, 7.577, 6.672], [0.567, 2.962, 7.236], [3.082, 6.84, 7.767], [0.851, 2.315, 10.264], [7.867, 2.301, 6.844], [8.279, 9.181, 8.869], [9.19, 0.723, 5.104], [6.716, 6.516, 8.62], [3.444, 5.372, 5.663], [4.472, 10.071, 8.296], [1.948, 3.514, 6.662], [0.527, 0.524, 12.889], [4.287, 10.445, 9.83], [2.856, 9.693, 5.892], [8.766, 7.243, 10.875], [10.125, 1.311, 10.521], [3.422, 5.794, 8.959], [6.246, 8.195, 10.814], [8.674, 1.105, 11.203], [8.104, 3.951, 8.864], [0.556, 2.949, 8.854], [3.469, 4.04, 6.612], [2.602, 10.0, 11.772], [7.447, 10.14, 6.639], [8.765, 4.183, 16.57], [4.86, 3.109, 11.631], [0.171, 5.544, 14.864], [2.133, 4.677, 11.4], [1.818, 5.67, 12.634], [3.98, 4.497, 8.117], [5.157, 0.792, 7.47], [2.188, 5.407, 9.946], [8.368, 10.035, 11.346], [3.358, 0.638, 10.926], [7.414, 4.981, 6.576], [1.096, 9.643, 12.237], [1.092, 8.603, 13.508], [7.189, 6.351, 19.719], [5.275, 7.851, 20.01], [8.384, 8.893, 15.216], [1.844, 9.313, 16.053], [7.509, 8.067, 18.717], [0.758, 7.715, 18.188], [5.866, 2.807, 20.268], [2.954, 5.516, 19.645], [2.443, 2.823, 20.258], [5.381, 7.317, 17.151], [2.376, 9.551, 23.908], [5.991, 0.126, 19.254], [2.374, 2.867, 22.383], [9.358, 8.854, 18.66], [5.874, 8.116, 22.388], [0.8, 6.385, 19.775], [4.124, 6.712, 21.902], [3.468, 9.072, 18.31], [9.376, 9.547, 23.913], [7.624, 9.234, 22.096], [2.374, 1.491, 23.855], [5.292, 5.507, 20.09], [5.877, 3.467, 12.851], [4.126, 0.202, 23.48], [8.945, 0.996, 16.9], [6.638, 3.691, 16.772], [2.375, 6.741, 23.858], [0.624, 9.234, 22.093], [0.627, 6.713, 21.901], [4.831, 10.13, 16.263], [0.624, 3.984, 22.09], [5.874, 2.868, 22.383], [7.626, 0.2, 23.481], [2.372, 4.299, 23.909], [7.623, 6.714, 21.902], [8.782, 0.221, 18.904], [4.123, 1.463, 21.899], [7.625, 5.451, 23.482], [0.627, 1.462, 21.897], [9.375, 2.867, 22.382], [7.632, 2.362, 18.104], [5.876, 4.296, 23.912], [0.955, 10.304, 18.79], [4.124, 5.451, 23.484], [7.626, 1.463, 21.898], [3.368, 3.013, 16.504], [0.625, 5.45, 23.48], [9.375, 6.738, 23.856], [9.245, 4.032, 18.627], [4.125, 3.985, 22.095], [2.547, 7.686, 20.337], [9.375, 8.117, 22.387], [9.785, 8.001, 20.345], [4.128, 9.237, 22.091], [9.375, 1.487, 23.851], [9.667, 9.436, 16.747], [2.376, 8.117, 22.386], [5.414, 9.05, 18.22], [0.626, 0.202, 23.479], [2.617, 4.135, 15.093], [0.963, 1.788, 19.266], [2.386, 2.02, 17.789], [5.874, 9.545, 23.917], [4.636, 3.883, 17.765], [9.375, 4.297, 23.91], [10.285, 2.24, 17.687], [4.168, 3.803, 19.726], [0.62, 4.679, 18.704], [7.322, 1.385, 19.818], [5.876, 1.485, 23.85], [7.625, 3.985, 22.093], [5.872, 6.736, 23.858], [7.238, 10.165, 16.499], [9.199, 8.851, 10.353], [4.33, 1.589, 11.808], [9.568, 4.152, 14.966], [6.007, 0.108, 14.004], [6.666, 6.027, 12.628], [3.525, 8.996, 13.978], [1.834, 5.501, 14.373], [7.535, 2.078, 15.658], [3.588, 4.069, 11.696], [6.43, 6.731, 15.933], [0.368, 9.063, 10.891], [2.494, 6.928, 15.11], [7.218, 4.936, 18.32], [5.098, 2.271, 15.872], [5.019, 9.305, 14.697], [9.277, 0.316, 14.852], [10.44, 2.579, 14.552], [7.443, 7.558, 12.083], [1.837, 9.105, 17.818], [6.186, 0.888, 15.591], [6.067, 5.11, 15.51], [9.444, 2.66, 20.163], [9.123, 5.661, 19.843]]}, "structure_after_r2SCAN": {"cell_angstrom": [10.5, 10.5, 29.0], "elements": "Si Si O O O Si O Si Si O O Si O O Si O O O O O O Si O O Si Si Si Si O O O Si O O O O Si O Si O O O O O Si O O O Si O O Si O Si O O Si O O O Si O Si O O O O O Si O Si O Hf O Hf O O O O O O O O O Hf Hf Hf Hf O O O O O O O Hf Hf Hf O O O O O Hf Hf O O O O Hf O Hf O O O Hf O Hf Hf O Hf O O Hf O O O O Hf Hf Hf O Hf O O O O O Hf O Hf O O O O Ge O Ti O O O Ge O O Ge O O O O Ge O O Ti Ge Ge O O O", "tags": "110100111011100001001011010000100110001000000011011111000101111100111011111111111121212121222112112221222221222212122122121212212121112121111222111111111111111111111111", "positions_angstrom": [[7.119, 4.473, 12.762], [5.719, 7.54, 9.43], [6.332, 1.3, 5.083], [5.67, 3.468, 10.226], [5.314, 8.679, 8.291], [4.929, 1.329, 5.937], [8.63, 1.644, 12.804], [7.296, 3.381, 10.13], [3.848, 6.505, 20.481], [9.841, 3.925, 6.81], [7.55, 1.795, 10.33], [9.762, 1.19, 13.879], [0.979, 3.53, 11.366], [1.359, 10.039, 5.33], [8.41, 9.022, 7.277], [3.289, 8.158, 5.51], [5.456, 6.79, 6.306], [7.927, 4.174, 11.388], [3.045, 9.826, 7.523], [9.927, 9.384, 6.848], [4.495, 6.565, 9.878], [8.284, 3.799, 7.272], [2.2, 1.505, 10.216], [8.301, 8.379, 13.461], [10.483, 0.13, 5.975], [2.04, 8.365, 14.835], [7.74, 1.018, 5.857], [6.879, 6.454, 7.001], [4.402, 2.863, 6.017], [0.426, 1.409, 6.845], [6.066, 7.857, 14.857], [3.821, 6.833, 6.289], [3.861, 0.31, 5.247], [8.102, 4.245, 13.995], [8.07, 6.996, 16.231], [8.003, 7.577, 6.672], [0.567, 2.962, 7.236], [3.082, 6.84, 7.767], [0.822, 2.33, 10.284], [7.867, 2.301, 6.844], [8.279, 9.181, 8.869], [9.19, 0.723, 5.104], [6.716, 6.516, 8.62], [3.444, 5.372, 5.663], [4.472, 10.071, 8.296], [1.948, 3.514, 6.662], [0.435, 0.464, 13.031], [4.213, 10.402, 9.835], [2.856, 9.693, 5.892], [8.792, 7.265, 10.938], [10.088, 1.364, 10.617], [3.414, 5.797, 8.966], [6.25, 8.177, 10.812], [8.637, 1.106, 11.279], [8.104, 3.951, 8.864], [0.556, 2.949, 8.854], [3.469, 4.04, 6.612], [2.572, 10.037, 11.891], [7.447, 10.14, 6.639], [8.652, 4.04, 16.763], [4.853, 3.11, 11.603], [0.07, 5.404, 14.909], [2.119, 4.688, 11.42], [1.832, 5.607, 12.721], [3.98, 4.497, 8.117], [5.157, 0.792, 7.47], [2.18, 5.449, 9.974], [8.339, 10.028, 11.342], [3.323, 0.619, 10.956], [7.414, 4.981, 6.576], [1.061, 9.633, 12.333], [1.025, 8.549, 13.572], [7.063, 6.152, 19.964], [5.121, 7.648, 20.242], [8.253, 8.798, 15.371], [1.666, 9.157, 16.2], [7.382, 7.868, 18.954], [0.613, 7.56, 18.406], [5.732, 2.598, 20.51], [2.813, 5.292, 19.94], [2.31, 2.615, 20.516], [5.328, 7.154, 17.363], [2.239, 9.329, 24.164], [5.933, -0.07, 19.441], [2.237, 2.645, 22.638], [9.217, 8.671, 18.865], [5.736, 7.894, 22.644], [0.663, 6.228, 20.017], [3.987, 6.491, 22.158], [3.316, 8.821, 18.471], [9.238, 9.326, 24.169], [7.487, 9.013, 22.351], [2.236, 1.269, 24.111], [5.164, 5.298, 20.338], [5.836, 3.478, 12.842], [3.989, -0.02, 23.736], [8.831, 0.843, 17.11], [6.516, 3.535, 17.004], [2.238, 6.52, 24.114], [0.487, 9.013, 22.348], [0.49, 6.492, 22.157], [4.711, 9.966, 16.504], [0.487, 3.763, 22.346], [5.737, 2.646, 22.638], [7.488, -0.021, 23.737], [2.235, 4.078, 24.165], [7.486, 6.493, 22.158], [8.68, 0.044, 19.132], [3.986, 1.242, 22.154], [7.488, 5.229, 23.737], [0.49, 1.241, 22.153], [9.238, 2.645, 22.638], [7.518, 2.197, 18.327], [5.739, 4.074, 24.168], [0.879, 10.179, 18.931], [3.987, 5.229, 23.739], [7.489, 1.241, 22.154], [3.25, 2.952, 16.706], [0.488, 5.229, 23.736], [9.238, 6.516, 24.111], [9.126, 3.868, 18.841], [3.988, 3.763, 22.35], [2.413, 7.481, 20.583], [9.238, 7.895, 22.642], [9.65, 7.834, 20.569], [3.991, 9.016, 22.347], [9.238, 1.265, 24.107], [9.517, 9.307, 16.951], [2.239, 7.896, 22.641], [5.269, 8.847, 18.467], [0.488, -0.02, 23.734], [2.526, 4.051, 15.236], [0.846, 1.626, 19.478], [2.279, 1.989, 18.013], [5.737, 9.323, 24.172], [4.52, 3.77, 17.992], [9.238, 4.076, 24.166], [10.159, 2.091, 17.906], [4.034, 3.586, 19.952], [0.488, 4.546, 18.916], [7.226, 1.218, 20.05], [5.739, 1.263, 24.106], [7.488, 3.763, 22.348], [5.735, 6.514, 24.113], [7.13, 10.025, 16.674], [9.198, 8.863, 10.367], [4.341, 1.584, 11.77], [9.428, 4.045, 15.135], [5.873, -0.032, 14.236], [6.686, 6.024, 12.72], [3.411, 8.925, 14.162], [1.745, 5.387, 14.455], [7.392, 1.935, 15.877], [3.569, 4.051, 11.647], [6.372, 6.583, 16.131], [0.352, 9.096, 10.953], [2.345, 6.827, 15.217], [7.107, 4.763, 18.552], [4.946, 2.122, 16.117], [4.896, 9.156, 14.929], [9.178, 0.208, 15.019], [10.295, 2.486, 14.698], [7.428, 7.551, 12.108], [1.691, 8.93, 17.966], [6.04, 0.745, 15.822], [6.008, 4.957, 15.719], [9.32, 2.476, 20.389], [8.988, 5.468, 20.102]]}, "run_times": ["melt and quench of 2 cells with the learned potential PET-MAD, 64 runs (168 atoms): 2,478 to 6,967 s each on 4 vCPUs (AMD EPYC, Intel Xeon).", "r²SCAN relaxation, 127 runs (168 atoms): 91 to 1,007 s each on 16 vCPUs (AMD EPYC, Intel Xeon).", "HSE06 single point, 4 runs (168 atoms): 656 to 1,028 s each on 16 vCPUs (AMD EPYC, Intel Xeon)."]}